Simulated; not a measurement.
{"material": "amorphous Hf₆₇Ti₁₈Al₁₅ oxide", "family": "amorphous high-κ oxides", "design": {"base": "Hf", "second": "Al", "second_percent": 15, "third": "Ti", "third_percent": 18, "fourth": null, "fourth_percent": 0, "nitrogen": 0}, "nominal_atomic_percent": {"Al": 5.13, "Hf": 22.91, "O": 65.81, "Ti": 6.15}, "method": "One cell of this glass, which learned potentials quenched from the melt and DFT then relaxed. One cell's values scatter about the glass's. Springs kept the hot anions from pairing. So fast a quench leaves more disorder than a real glass has, and the composition may really crystallise or unmix. VASP then calculated the cells in r²SCAN+rVV10 at one k-point, without spin. A cell counts as relaxed if no force is over 0.15 eV/Å. A learned potential proposes how the ions follow a strain or a field, and directions in which it slides are pinned. That can leave one cell's modulus a fifth too high. The moduli are Voigt's averages, an upper bound. Neighbours are counted within 1.32 times the cation's usual distance to its three nearest anions, and their means are over the cations. The mean bond length averages each kind of bond's median. The formation energy is from the elements' crystals and molecules, whose runs had their own cutoff and k-meshes, with no correction. The electrons' responses are plain r²SCAN's. The spectrum is of independent electrons on a finer mesh, with the empty bands raised by HSE06's shift. Tauc's line is fitted where α is 30,000 to 200,000 per cm, and no gap is given where it ends well below the cells' lowest transitions. The index is at 633 nm, from ε∞ in a finite field, with that spectrum's dispersion.", "check_against_measurements": {"summary": "Against measurements on dense films and bulk glasses of oxides and oxynitrides, this method's mean error, and its root-mean-square error in a change, were: density 1% low and 5% (45 cases); Young's modulus 18% low and 21% (29 cases); index 1% high and 3% (34 cases); dielectric constant κ 3% low and 37% (76 cases); Tauc gap 13% low and 23% (31 cases, and 1 with no value). Over amorphous materials of all sorts, they were 1% high and 2% for 50 bond lengths, and 1% high and 13% for 53 coordination numbers. No formation energy or thermal conductivity was compared.", "properties": {"density": {"bar": "met", "least_change_taken_as_resolved": "12%"}, "Young's modulus": {"bar": "missed, with an error in a change of 21% (23% among films), against a bar of 11% and 64% for predicting no change", "least_change_taken_as_resolved": "26%"}, "refractive index": {"bar": "missed, with an error in a change of 4.1% among films, against a bar of 3.5% and 19% for predicting no change", "least_change_taken_as_resolved": "7%"}, "dielectric constant κ": {"bar": "missed, with an error in a change of 37% (45% among films), against a bar of 15% and 90% for predicting no change", "least_change_taken_as_resolved": "57%"}, "Tauc gap": {"bar": "missed, with an error in a change of 23%, against a bar of 9% and 39% for predicting no change", "least_change_taken_as_resolved": "26%"}, "mean bond length": {"bar": "missed, with an error in a change of 2.7% among films, against a bar of 2% and 22% for predicting no change", "least_change_taken_as_resolved": "4%"}, "mean coordination number": {"bar": "missed, with an error in a change of 13% (15% among films), against a bar of 10% and 69% for predicting no change", "least_change_taken_as_resolved": "17%"}}}, "atoms_in_the_cell": {"Al": 6, "Hf": 23, "O": 67, "Ti": 6}, "density_g_per_cm3": 7.766, "youngs_modulus_gpa": 155.287, "mean_coordination": 6.086, "mean_bond_length_angstrom": 2.046, "formation_energy_ev_per_atom": -3.589, "bulk_modulus_gpa": 142.241, "shear_modulus_gpa": 58.908, "failures": [], "structure_from_the_learned_potential": {"cubic_cell_side_angstrom": 10.648, "positions_angstrom": {"Al": [[0.429, 9.914, 3.355], [2.09, 9.382, 0.91], [0.721, 7.296, 10.232], [1.589, 0.712, 8.965], [10.24, 10.309, 0.531], [8.294, 9.61, 4.382]], "Hf": [[7.495, 4.477, 3.394], [3.468, 5.934, 9.487], [4.861, 0.724, 7.237], [4.41, 4.727, 1.745], [6.14, 3.597, 9.227], [7.319, 9.02, 7.15], [3.359, 3.817, 7.02], [7.824, 1.506, 5.88], [1.633, 2.884, 3.044], [7.421, 0.028, 10.052], [6.164, 5.519, 6.586], [9.024, 7.811, 1.804], [8.493, 5.958, 8.935], [4.304, 9.281, 9.626], [10.114, 3.879, 5.972], [1.157, 4.094, 10.124], [1.461, 1.428, 5.786], [3.488, 8.125, 6.482], [4.856, 1.328, 1.104], [0.558, 6.595, 7.175], [4.462, 2.494, 4.315], [5.773, 7.238, 3.795], [8.627, 1.389, 2.064]], "O": [[6.965, 8.687, 4.984], [7.268, 7.044, 7.676], [5.014, 7.073, 5.76], [4.777, 0.71, 3.088], [6.875, 5.343, 10.14], [5.842, 1.498, 5.458], [0.428, 5.552, 5.352], [0.16, 5.92, 0.666], [2.747, 3.74, 4.625], [9.252, 2.318, 7.218], [9.765, 7.931, 6.413], [7.553, 2.163, 9.426], [7.064, 5.851, 4.783], [3.202, 0.116, 8.518], [4.526, 8.646, 3.194], [9.756, 5.197, 7.45], [0.73, 2.242, 9.331], [8.322, 7.11, 0.092], [0.661, 10.235, 5.055], [3.777, 7.642, 8.447], [4.886, 2.554, 8.065], [3.641, 10.284, 0.741], [3.385, 1.852, 6.236], [6.916, 0.555, 7.435], [8.564, 9.799, 1.013], [2.623, 5.792, 6.581], [9.335, 1.097, 10.547], [5.434, 0.458, 9.834], [5.303, 9.329, 7.616], [7.092, 7.958, 2.288], [0.162, 8.565, 0.883], [2.438, 1.184, 3.946], [10.518, 0.489, 2.194], [8.381, 9.546, 8.745], [6.076, 8.632, 10.388], [1.976, 9.474, 2.679], [10.12, 7.301, 8.942], [4.7, 6.372, 0.376], [5.149, 3.238, 0.338], [3.906, 5.826, 3.399], [0.199, 2.457, 4.511], [7.36, 4.412, 7.775], [6.23, 5.731, 2.218], [8.784, 10.252, 6.011], [2.717, 4.912, 0.592], [8.28, 3.393, 5.01], [9.01, 5.908, 2.739], [2.439, 8.006, 10.515], [1.174, 10.483, 10.419], [4.834, 5.137, 8.185], [2.355, 7.55, 4.799], [0.615, 3.223, 1.303], [1.228, 3.198, 6.794], [9.628, 4.12, 9.761], [1.494, 8.472, 7.191], [3.72, 9.962, 5.569], [8.817, 3.369, 2.223], [3.5, 2.802, 2.215], [6.839, 1.099, 1.267], [1.444, 6.002, 9.094], [1.099, 4.936, 3.092], [2.78, 3.93, 8.944], [5.017, 4.06, 5.748], [9.628, 8.888, 3.488], [0.702, 0.399, 7.465], [8.104, 0.674, 3.865], [5.819, 3.399, 3.117]], "Ti": [[10.323, 4.816, 1.975], [3.596, 10.047, 3.694], [10.647, 9.461, 6.606], [9.41, 2.451, 9.11], [6.483, 6.968, 0.585], [2.284, 5.799, 4.565]]}}, "structure_relaxed_by_dft": {"cubic_cell_side_angstrom": 10.636, "positions_angstrom": {"Al": [[0.429, 9.901, 3.368], [2.088, 9.361, 0.924], [0.719, 7.287, 10.223], [1.577, 0.706, 8.961], [10.225, 10.289, 0.534], [8.276, 9.603, 4.38]], "Hf": [[7.485, 4.474, 3.383], [3.468, 5.928, 9.473], [4.861, 0.738, 7.235], [4.411, 4.717, 1.731], [6.14, 3.601, 9.214], [7.295, 9.008, 7.129], [3.352, 3.816, 7.012], [7.809, 1.509, 5.867], [1.633, 2.874, 3.044], [7.406, 0.016, 10.032], [6.16, 5.524, 6.579], [9.016, 7.798, 1.813], [8.492, 5.962, 8.92], [4.291, 9.276, 9.621], [10.102, 3.869, 5.971], [1.156, 4.098, 10.113], [1.465, 1.414, 5.788], [3.491, 8.132, 6.486], [4.854, 1.335, 1.105], [0.566, 6.583, 7.162], [4.458, 2.504, 4.318], [5.749, 7.216, 3.786], [8.619, 1.376, 2.052]], "O": [[6.948, 8.678, 4.986], [7.257, 7.039, 7.668], [5.001, 7.064, 5.753], [4.774, 0.715, 3.084], [6.877, 5.34, 10.119], [5.833, 1.502, 5.454], [0.432, 5.533, 5.349], [0.158, 5.909, 0.662], [2.741, 3.739, 4.618], [9.247, 2.307, 7.205], [9.75, 7.905, 6.394], [7.548, 2.158, 9.409], [7.046, 5.844, 4.77], [3.191, 0.119, 8.507], [4.518, 8.63, 3.164], [9.76, 5.186, 7.453], [0.735, 2.24, 9.333], [8.315, 7.099, 0.093], [0.648, 10.221, 5.067], [3.769, 7.636, 8.44], [4.882, 2.567, 8.051], [3.627, 10.283, 0.741], [3.385, 1.853, 6.229], [6.908, 0.546, 7.428], [8.553, 9.781, 1.017], [2.619, 5.797, 6.586], [9.319, 1.088, 10.539], [5.419, 0.466, 9.808], [5.276, 9.316, 7.597], [7.082, 7.948, 2.282], [0.164, 8.544, 0.89], [2.435, 1.183, 3.944], [10.509, 0.481, 2.197], [8.384, 9.534, 8.72], [6.075, 8.639, 10.367], [1.971, 9.458, 2.688], [10.114, 7.309, 8.924], [4.707, 6.359, 0.369], [5.156, 3.242, 0.34], [3.923, 5.814, 3.4], [0.199, 2.451, 4.515], [7.361, 4.408, 7.758], [6.234, 5.721, 2.204], [8.766, 10.235, 6.009], [2.714, 4.91, 0.595], [8.266, 3.397, 5.003], [9.002, 5.897, 2.742], [2.442, 7.992, 10.506], [1.169, 10.458, 10.409], [4.837, 5.136, 8.175], [2.36, 7.538, 4.785], [0.608, 3.215, 1.304], [1.237, 3.194, 6.787], [9.612, 4.113, 9.743], [1.493, 8.465, 7.165], [3.714, 9.961, 5.552], [8.796, 3.36, 2.217], [3.494, 2.793, 2.206], [6.828, 1.083, 1.257], [1.438, 5.994, 9.088], [1.104, 4.939, 3.077], [2.784, 3.932, 8.943], [5.007, 4.058, 5.741], [9.611, 8.88, 3.492], [0.69, 0.399, 7.468], [8.098, 0.677, 3.862], [5.81, 3.396, 3.105]], "Ti": [[10.306, 4.805, 1.975], [3.601, 10.037, 3.684], [10.609, 9.445, 6.621], [9.396, 2.442, 9.097], [6.481, 6.967, 0.58], [2.281, 5.792, 4.548]]}}, "run_times": ["melt and quench on the learned potential PET-MAD-S 1.6 (with VASP's single points, to correct its pressure), 6 runs (97 to 102 atoms): 6,847 to 7,904 s each on 4 vCPUs (AMD EPYC, Intel Xeon).", "r²SCAN+rVV10 relaxation in VASP, 6 runs (97 to 102 atoms): 533 to 1,777 s each on 16 vCPUs (AMD EPYC).", "r²SCAN response to a field in VASP, 4 runs (97 to 102 atoms): 1,658 to 2,327 s each on 16 vCPUs (AMD EPYC).", "r²SCAN+rVV10 force constants in VASP, 4 runs (97 to 102 atoms): 585 to 1,063 s each on 16 vCPUs (AMD EPYC, Intel Xeon).", "r²SCAN+rVV10 elastic constants in VASP, 6 runs (97 to 102 atoms): 1,290 to 3,760 s each on 16 vCPUs (AMD EPYC).", "HSE06 levels in VASP, 4 runs (97 to 102 atoms): 203 to 595 s each on 16 vCPUs (AMD EPYC).", "r²SCAN optical spectrum in VASP, 4 runs (97 to 102 atoms): 652 to 1,303 s each on 16 vCPUs (AMD EPYC)."]}